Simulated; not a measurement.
{"formula": "YNi4Al", "space_group": "F-43m", "property": "plasma frequency and Fermi velocity", "method": {"name": "r²SCAN", "program": "The DFT code and BoltzTraP2 26.3.1", "known_error": "In our tests on 28 metals, its plasma frequencies missed the measured ones by 13% in the median and were mostly too high, most of all in the magnets Fe and FeSn, at 1.7 and 2.6 times the measured."}, "notes": ["BoltzTraP2 interpolated the bands from 220 irreducible k-points. The sums over the Fermi surface are at 300 K, without spin–orbit coupling. The plasma frequency is Drude's, unscreened. All electrons are taken to have one mean free path λ, which isn't calculated. Correlations that make electrons heavier are left out."], "structure": {"cell": {"a": 6.864}, "sites": [["Y", "4a", 0, 0, 0], ["Ni", "16e", 0.6233, 0.6233, 0.6233], ["Al", "4c", 0.25, 0.25, 0.25]], "relaxed_in": "r²SCAN", "starting_structure": "a calculated one from the Alexandria database"}, "values": {"plasma_frequency_eV": 3.37, "rms_fermi_velocity_1e5_m_per_s": 2.91, "resistivity_times_mean_free_path_1e-16_ohm_m2": 13.2}, "ground_state": {"method": "r²SCAN", "program": "dft", "energy_above_hull_meV_per_atom": 94, "magnetic_order": "none"}, "notes_on_the_results": {"notes": ["On their own k-mesh, these sums have 0.69 states per eV and atom at the Fermi level.", "The remaining notes are on the crystal's structure and ground state.", "The crystal lies 94 meV per atom above another structure of this formula, one built by analogy with a form of TbNi₄Al, in space group Cmmm."]}, "run_times": {"this_property": ["r²SCAN single point with band energies, 5 runs (6 atoms, 8×8×8 k-mesh): from 6 s (bands at 45 k-points) to 31 s (bands at 320 k-points) on 4 vCPUs, summing to 97 s.", "BoltzTraP2, band interpolation and Boltzmann transport, 3 runs (6 atoms, 4 bands): from 5 s (45 irreducible k-points) to 5 s (220 irreducible k-points) on 4 vCPUs (AMD EPYC), summing to 15 s.", "Together these used 7.5 vCPU-minutes."]}}